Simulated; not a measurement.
{"material": "amorphous Sb₃₇S₆₃", "nominal_atomic_percent": {"S": 63.0, "Sb": 37.0}, "how_its_cells_were_made": "A learned potential (a NEP) cooled 6 melts of about 100 atoms (starting temperature 1200 K) at 0.7 K/ps, under 0.3 GPa, and another, PET-MAD, annealed them. VASP, in r²SCAN+rVV10 without spin, then relaxed each glass's atoms and volume at 0 K. The melts were cooled under a load, which was chosen to bring six trial glasses near their measured densities. So fast a quench leaves more disorder than a real glass has, and the composition may really crystallise or unmix.", "cell": "Number 2 of 6. One cell's values scatter about the glass's.", "atoms_in_the_cell": {"S": 64, "Sb": 38}, "structure": {"method": "A learned potential's quench, last relaxed in r²SCAN+rVV10 by our DFT code.", "cubic_cell_side_angstrom": 14.124, "positions_angstrom": {"S": [[14.09, 6.27, 1.29], [9.17, 10.21, 3.08], [3.41, 6.02, 6.55], [8.18, 8.7, 0.25], [11.46, 6.08, 12.8], [9.57, 3.57, 9.28], [7.5, 3.69, 12.59], [9.2, 14.1, 2.51], [0.71, 4.7, 12.37], [4.12, 10.1, 3.92], [1.82, 3.5, 5.71], [6.03, 12.84, 3.24], [3.64, 13.47, 6.12], [8.25, 3.61, 1.92], [4.99, 3.66, 3.85], [2.81, 4.4, 1.29], [7.23, 10.47, 11.4], [9.85, 3.03, 0.93], [0.31, 9.48, 9.25], [6.91, 0.61, 0.08], [5.84, 6.24, 0.77], [1.29, 8.88, 5.7], [3.95, 10.45, 7.62], [6.06, 13.08, 8.87], [12.58, 13.7, 3.16], [13.23, 3.18, 3.03], [6.28, 6.85, 4.62], [5.94, 11.0, 0.78], [1.64, 1.12, 11.87], [9.38, 6.12, 5.94], [0.88, 5.74, 8.8], [3.81, 0.89, 0.7], [11.71, 11.35, 8.12], [10.79, 9.16, 11.89], [6.89, 9.78, 5.89], [6.45, 4.17, 7.11], [5.57, 7.61, 8.84], [10.99, 0.8, 7.99], [1.21, 11.84, 3.5], [12.74, 3.94, 6.65], [1.16, 13.24, 0.47], [9.11, 12.53, 5.97], [0.65, 0.91, 8.32], [4.13, 12.62, 11.98], [11.96, 0.94, 0.08], [6.98, 1.18, 5.68], [12.73, 2.58, 10.68], [12.3, 7.78, 7.16], [0.27, 8.22, 12.35], [2.05, 1.02, 3.57], [9.53, 0.71, 11.53], [9.09, 8.8, 8.64], [12.92, 12.26, 12.4], [2.51, 9.55, 0.64], [10.51, 5.44, 9.34], [4.02, 1.62, 9.13], [12.62, 10.58, 1.35], [10.21, 2.46, 4.68], [3.47, 9.01, 11.23], [4.13, 4.59, 12.12], [0.71, 12.07, 6.97], [9.65, 12.07, 13.96], [12.36, 10.35, 4.77], [7.38, 6.96, 11.65]], "Sb": [[6.75, 9.74, 8.41], [1.97, 6.2, 13.86], [7.46, 4.75, 4.94], [12.72, 0.34, 9.67], [0.11, 1.9, 5.03], [5.02, 3.97, 0.27], [13.19, 7.33, 9.42], [2.49, 11.05, 5.6], [10.41, 3.01, 11.52], [6.02, 9.12, 13.1], [6.88, 1.0, 2.57], [12.96, 12.88, 0.71], [11.49, 13.1, 6.42], [9.29, 10.06, 5.59], [1.52, 1.54, 1.28], [3.51, 11.49, 1.9], [11.27, 1.57, 2.65], [0.81, 5.66, 6.33], [4.03, 5.98, 4.21], [8.52, 6.47, 8.3], [13.01, 4.57, 13.98], [11.49, 4.6, 4.76], [8.09, 5.98, 13.85], [9.34, 0.36, 14.02], [1.8, 2.52, 9.8], [10.65, 11.59, 11.73], [4.92, 2.53, 6.1], [12.27, 8.27, 13.67], [0.02, 9.69, 3.23], [7.03, 9.34, 2.4], [1.69, 10.25, 12.49], [3.58, 13.27, 8.69], [6.28, 4.87, 10.86], [6.23, 12.94, 5.67], [4.02, 0.99, 12.33], [6.48, 12.81, 11.32], [13.46, 9.97, 7.0], [3.16, 8.36, 8.78]]}}, "density": {"method": "The volume that VASP's r²SCAN+rVV10 gave after the learned potential's quench.", "known_error": "It was about 4% under the measured density in 32 chalcogenide glasses and films.", "g_per_cm3": 3.94}, "thermal_conductivity": {"method": "Calculated by the harmonic theory of Allen and Feldman, in r²SCAN+rVV10 without spin, by our plane-wave PAW DFT code. That relaxed the cell's atoms again at its volume, to 0.003 eV/Å, and found its force constants by perturbation theory, at 300 eV and Γ. They were interpolated to 4×4×4 wavevectors. The long-ranged forces of the Born charges are left out in this cell, where the filled and empty levels at that k-point, which may be a defect's, lie within 0.5 eV, and the levels there are smeared by 0.05 eV. A mode's diffusivity sums its couplings to the others by the heat flux, and we gave that sum's delta function a Gaussian's standard deviation of 0.48 meV, which is four spacings of the lower half of the modes. The modes have Bose–Einstein statistics, and the structure is frozen at every temperature. Anharmonicity, the long free paths of sound waves, any electrons' heat and a film's interfaces are left out.", "known_error": "It usually reads low, and it failed its check on changes. For about 35 chalcogenide glasses and films at room temperature, it gave a median of about 0.75 of the measured value, and 0.6 to 1.15 for eight in ten. Most bulk selenides read about 0.7, as did Ge₂Sb₂Te₅, the best-measured film, while one laboratory's films and two Te-rich glasses mostly read high. It followed the changes among bulk Ge–Ga–Se glasses, but among like tellurides it did worse than assuming none. Other temperatures are unchecked, and many such glasses soften or crystallise below 600 K.", "at_300_k_w_per_m_k": 0.192, "along_x_y_and_z_at_300_k_w_per_m_k": [0.204, 0.188, 0.184], "by_temperature_w_per_m_k": {"100 K": 0.152, "150 K": 0.172, "200 K": 0.183, "250 K": 0.189, "300 K": 0.192, "400 K": 0.196, "500 K": 0.198, "600 K": 0.199}}, "run_times": ["r²SCAN+rVV10 relaxation, perturbation theory and Allen–Feldman sums in our DFT code (102 atoms): 638 s on 16 vCPUs (AMD EPYC)."]}